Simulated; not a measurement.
{"molecule": "GeHFCl", "what": "The cross section and rate for the ionisation of chlorofluorogermyl radical by electrons, with its polarisability, in the gas", "formula": "HClFGe", "about": "Each species is calculated as one molecule in vacuum, in its lowest form found. Molecules are chosen to fill series, and some have never been made.", "series": ["The ions of MHFCl, in the gas", "The ions of GeHₙFCl, in the gas", "The ions of GeHFₙCl, in the gas", "The ions of GeHFClₙ, in the gas"], "method": {"structure": "The lowest form found of the neutral, a doublet, from starts that the learned potential OrbMol-v2 proposed. It was relaxed in ωB97X-D3(BJ), in PySCF.", "cross_section": "The binary-encounter-Bethe (BEB) model of Kim and Rudd (Phys. Rev. A 50, 3954), a formula with no fitted constant, on the binding and kinetic energies of Hartree–Fock orbitals from PySCF 2.15.1. Those are in def2-TZVP. The level with the largest share (94%) of the orbital that ωB97X-D3(BJ)'s ion lacks is moved to ωB97M-V's vertical ionisation energy, as is any that lies above that, and the others keep Hartree–Fock's energies, which are often too deep. The rates depend strongly on those levels, so they're rougher than the peak. It's the total over all the ions that a collision gives, but leaves out excitation followed by autoionisation. Orbitals of like energies are listed together. Atoms beyond Ne have that basis uncontracted, and SBKJC core potentials, after Huo and Kim (Chem. Phys. Lett. 319, 576). Ionisation from those cores is left out.", "on_G₀W₀'s_levels": "The same sum, on ωB97X-D3(BJ)'s orbitals in that basis, with their binding energies from PySCF's G₀W₀ (density-fitted, by analytic continuation), and with no level moved. Each estimates a band of the photoelectron spectrum, without spin–orbit coupling, though beyond about 20 eV a real band often breaks up into satellites. Levels that DFT puts deeper than 40 eV only keep DFT's energies, and are marked so. A level's make-up is Löwdin's, in the free atoms' orbitals. Each spin has levels of its own, which only roughly stand for the ion's multiplets.", "dipole_and_polarisability": "ωB97M-V without its VV10 term, in PySCF, with all electrons in x2c-TZVPPall and diffuse functions. The polarisability is the electronic part alone, from the dipole in small static fields."}, "checks_against_measurements": ["On 13 measured peak cross sections of main-group molecules (etchants, CO2 and halides of Si, Ga, Ge and Sn), BEB on Hartree–Fock's levels is off by a mean of 1.54 Å² (20.6%), and it misses the limits that were set beforehand (20% in values, 50% in their differences, and 85% of those with the right sign). Its mean signed error is -9.8%, and its largest is 3.71 Å². Its differences between related molecules are 38% off, and 10 of the 11 that are clearly not zero have the right sign. On those 13, BEB on G₀W₀'s levels is off by 22.7%, and misses the limits too. On 7 more (alcohols, oxides of nitrogen and C2H2), which are too few to judge, the two are off by 12.5% and 20.6%, or 16.1% and 19.5% with a rough value for SiMe4.", "The rates, and the cross sections away from the peak, aren't checked.", "On 240 measured photoelectron bands up to 20 eV, of 50 small closed-shell molecules with no metal (matched in order), G₀W₀ is off by a mean of 0.24 eV (1.6%) and at most 1.0 eV, which passes the limit of 3% that was set beforehand. On 58 measured first bands of closed shells, many with heavy atoms, G₀W₀ is off by a mean of 0.15 eV (1.3%) and at most 0.5 eV, which passes the limit of 3% that was set beforehand. Radicals' aren't checked.", "On 16 measured polarisabilities (of hydrides, halides, three metallocenes and OsO4), ωB97M-V is off by a mean of 0.31 Å³ (3.6%), which passes the limit of 6% that was set beforehand, as do its trends. It had no case like this one, so this counts as unchecked."], "vertical_ionisation_energy_eV": {"ωB97M-V": 9.66, "PBE0-D3(BJ)": 9.69, "r²SCAN-D4": 9.69, "B2GP-PLYP-D3(BJ)": 9.65, "CCSD(T)": 9.65}, "Hartree–Fock_orbitals_[binding_eV,kinetic_eV,electrons]": [[10.5, 21.2, 1, "moved to the ionisation energy"], [13.0, 23.6, 3], [13.4, 23.5, 1], [13.7, 24.6, 1], [14.6, 25.7, 1], [16.3, 42.8, 1], [17.0, 55.2, 1], [17.1, 78.9, 1], [17.6, 75.3, 3], [20.1, 45.1, 1], [21.1, 37.1, 1], [29.9, 14.2, 2], [42.2, 103.2, 2], [714.9, 1013.4, 2]], "BEB_cross_section_Å²": {"10 eV": 0.0298, "12 eV": 0.214, "15 eV": 0.832, "20 eV": 2.38, "30 eV": 4.75, "50 eV": 6.72, "70 eV": 7.18, "100 eV": 7.04, "200 eV": 5.65, "500 eV": 3.35, "1000 eV": 2.04}, "its_peak": {"eV": 76, "Å²": 7.2}, "BEB_rate_coefficient_for_Maxwellian_electrons_m³_per_s": {"kT = 2 eV": {"value": 1.4e-16, "with_the_methods'_highest_and_lowest_ionisation_energies": [1.4e-16, 1.4e-16]}, "kT = 3 eV": {"value": 1.2e-15, "with_the_methods'_highest_and_lowest_ionisation_energies": [1.2e-15, 1.2e-15]}, "kT = 5 eV": {"value": 8.5e-15, "with_the_methods'_highest_and_lowest_ionisation_energies": [8.5e-15, 8.5e-15]}, "kT = 10 eV": {"value": 4.7e-14, "with_the_methods'_highest_and_lowest_ionisation_energies": [4.7e-14, 4.7e-14]}}, "on_G₀W₀'s_levels": {"G₀W₀_levels_[binding_eV,kinetic_eV,electrons,make-up]": [[9.9, 23.9, 1, "41% Ge 4p"], [12.3, 25.2, 3, "91% Cl 3p"], [12.7, 26.4, 1, "84% Cl 3p"], [13.2, 36.8, 1, "42% Cl 3p, 24% F 2p"], [13.7, 41.9, 1, "39% Cl 3p, 32% F 2p"], [14.9, 75.6, 1, "88% F 2p"], [15.3, 60.2, 3, "64% F 2p"], [15.3, 73.2, 1, "84% F 2p"], [15.8, 59.6, 1, "64% F 2p"], [18.5, 33.6, 1, "36% Ge 4s, 29% F 2p"], [19.1, 29.5, 1, "41% Ge 4s, 23% F 2p"], [25.5, 14.4, 2, "83% Cl 3s"], [36.2, 103.3, 2, "88% F 2s"], [673.3, 1012.9, 2, "100% F 1s", "DFT's"]], "BEB_cross_section_Å²": {"10 eV": 0.01, "12 eV": 0.174, "15 eV": 0.95, "20 eV": 2.75, "30 eV": 5.34, "50 eV": 7.46, "70 eV": 7.94, "100 eV": 7.76, "200 eV": 6.22, "500 eV": 3.68, "1000 eV": 2.24}, "its_peak": {"eV": 76, "Å²": 7.96}, "BEB_rate_coefficient_for_Maxwellian_electrons_m³_per_s": {"kT = 2 eV": 1.5e-16, "kT = 3 eV": 1.3e-15, "kT = 5 eV": 9.6e-15, "kT = 10 eV": 5.3e-14}, "agreement": "Its first level, at 9.87 eV, is 2% above ωB97M-V's vertical ionisation energy. Its peak is 10% above that on Hartree–Fock's levels, and its rate at kT = 3 eV is 11% above theirs."}, "in_ωB97M-V": {"dipole_moment_D": 2.25, "mean_polarisability_Å³": 6.91}, "atoms_in_ωB97X-D3(BJ)_Å": "Ge 0.000 0.000 0.000; H -0.981 0.796 0.904; F -0.025 0.797 -1.546; Cl 1.994 0.248 0.739", "run_times": ["ωB97X-D3(BJ) relaxations of a neutral species, with its vibrations, and its single points in four functionals and with spin–orbit coupling, and its ions at that structure, its Hartree–Fock orbitals and its dipole in small fields, in PySCF (4 atoms): 216 s on 4 vCPUs (AMD EPYC).", "ωB97X-D3(BJ) single points of a neutral and its cation, with the neutral's Hartree–Fock orbitals and G0W0 levels, in PySCF (4 atoms): 43 s on 4 vCPUs (Intel Xeon)."]}